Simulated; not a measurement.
{"formula": "Ba2Pt4ZnGa3", "space_group": "P-4m2", "property": "electric field gradients and quadrupole couplings", "method": {"name": "r²SCAN", "program": "dft", "known_error": "These runs use's own PAW data, which differ from the ground state's."}, "notes": ["The gradients are for atoms at rest. Vzz is the tensor's principal value of largest size. A coupling is the size of eQVzz/h, for the isotope's tabulated quadrupole moment Q (Stone, IAEA, INDC(NDS)-0833, 2021). A site's number counts its element's sites in the structure's order.", "Spin–orbit coupling is left out, which can move the gradients at and beside Pt. In our tests it moved some heavy elements' by next to nothing, and Bi's in Bi₂Se₃ by over half."], "caution": "Some of these results are doubtful; see the notes after them.", "values": {"sites": {"Ba": {"Vzz_1e21_V_per_m2": 1.6, "asymmetry": 0.08, "isotope": "137Ba", "quadrupole_coupling_size_MHz": 9.15, "highest_NQR_line_MHz": 4.58}, "Pt1": {"Vzz_1e21_V_per_m2": 19.7, "asymmetry": 0.0, "Vzz_axis": "along c"}, "Pt2": {"Vzz_1e21_V_per_m2": 21.4, "asymmetry": 0.0, "Vzz_axis": "along c"}, "Pt3": {"Vzz_1e21_V_per_m2": -16.9, "asymmetry": 0.36, "Vzz_axis": "along c (towards a neighbouring Ga)"}, "Zn": {"Vzz_1e21_V_per_m2": 3.08, "asymmetry": 0.0, "isotope": "67Zn", "quadrupole_coupling_size_MHz": 9.09, "highest_NQR_line_MHz": 2.73}, "Ga1": {"Vzz_1e21_V_per_m2": -0.17, "asymmetry": 0.0, "isotope": "69Ga", "quadrupole_coupling_size_MHz": 0.701, "highest_NQR_line_MHz": 0.351}, "Ga2": {"Vzz_1e21_V_per_m2": -3.14, "asymmetry": 0.1, "isotope": "69Ga", "quadrupole_coupling_size_MHz": 13.0, "highest_NQR_line_MHz": 6.49}}}, "structure": {"cell": {"a": 4.487, "c": 10.384}, "sites": [["Ba", "2g", 0, 0.5, 0.249], ["Pt", "1a", 0, 0, 0], ["Pt", "1b", 0.5, 0.5, 0], ["Pt", "2g", 0, 0.5, 0.6272], ["Zn", "1c", 0.5, 0.5, 0.5], ["Ga", "1d", 0, 0, 0.5], ["Ga", "2g", 0, 0.5, 0.8811]], "relaxed_in": "r²SCAN", "starting_structure": "a calculated one from the Alexandria database"}, "ground_state": {"method": "r²SCAN", "program": "dft", "energy_above_hull_meV_per_atom": 34, "magnetic_order": "none"}, "notes_on_the_results": {"notes": ["By Löwdin's projections in the DFT code, Pt1's d orbitals hold 9.05 electrons, and dxy + dx²−y² − (dxz + dyz)/2 − dz² is −0.08, with z along the axis of Vzz; Pt2's d orbitals hold 9.06 electrons, and dxy + dx²−y² − (dxz + dyz)/2 − dz² is −0.08, with z along the axis of Vzz; Pt3's d orbitals hold 9.16 electrons, and dxy + dx²−y² − (dxz + dyz)/2 − dz² is +0.02, with z along the axis of Vzz. These counts move charge from anions to cations, so they compare only between sites with like neighbours, and to about 0.03 electron. A positive imbalance makes Vzz more positive, but uneven p orbitals, which aren't counted, often outweigh it.", "The gradient at Pt1, Pt2 and Pt3 is what is left of large parts that cancel.", "At Ba, Zn, Ga1 and Ga2, a coarser mesh of k-points may change the gradient by up to a quarter, or by 0.04 × 10²¹ V/m² where it is small.", "We haven't compared a gradient at Pt1, Pt2 and Pt3 with measurement, so the known error doesn't cover it."]}, "run_times": {"this_property": ["r²SCAN single point with electric field gradients (10 atoms, 1,960 k-points): 62 s on 4 vCPUs (Intel Xeon).", "r²SCAN single point with electric field gradients on a coarser k-mesh as a check (10 atoms, 864 k-points): 36 s on 4 vCPUs (Intel Xeon).", "r²SCAN single point (10 atoms, 432 k-points): 47 s on 4 vCPUs (AMD EPYC).", "Together these used 9.7 vCPU-minutes."]}}